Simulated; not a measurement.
{"formula": "Tl3NdAc2Te6", "space_group": "C2/m", "property": "effective masses", "method": {"name": "r²SCAN+rVV10 without spin–orbit coupling or phonons, as the bare bands' conductivity masses, averaged over each edge's carriers at 300 K", "program": "Our DFT code and BoltzTraP2 26.3.1", "known_error": "We have no test with 4f electrons in the core, and in our tests against HSE06 with spin–orbit coupling, r²SCAN's mean masses were 8% off for the electrons of 12 semiconductors and 13% off for the holes of nine, which were mostly too light."}, "notes": ["A carrier's mass is the harmonic mean over directions.", "The distance to the next band is the least at one k-point, among the states within 0.1 eV of the edge.", "Spin–orbit coupling on its heavy atoms can change the masses markedly.", "Real 4f levels, which are left out, can lie within the gap, and then take the place of a band edge.", "Coordinates of k are in the reciprocal axes of the conventional cell.", "The remaining notes are on the crystal's structure and ground state.", "Nd is calculated as trivalent, with its 4f electrons held in the core, so their moment and levels are left out. Its PAW file is pslibrary's, regenerated with an added f projector that was set by agreement with VASP.", "The gap in r²SCAN+rVV10 is typically 20 to 30% too narrow, by our tests.", "With spin–orbit coupling a gap in r²SCAN+rVV10 is usually too narrow, so it needn't be nearer the real one than the gap without.", "The ground state's values with spin–orbit coupling are our DFT code's without it, plus the changes that VASP finds in r²SCAN, since our DFT code can't add it with our PAW files that hold 4f electrons in the core."], "caution": "The crystal's structure or ground state is in some doubt; see the notes after the results.", "values": {"electron_mass_mₑ": 0.59, "electron_masses_by_direction_mₑ": {"at 3° from a": 0.4, "along b": 0.55, "at 3° from the normal to the ab plane": 1.4}, "electron_density_of_states_mass_mₑ": 1.5, "effective_density_of_conduction_states_at_300_K_per_cm3": 4.5e+19, "conduction_bottom_at": "zone-boundary point k = (0.5, 0.5, −0.5)", "distance_to_the_next_conduction_band_eV": 0.15, "hole_mass_mₑ": 0.28, "hole_masses_by_direction_mₑ": {"at 5° from the normal to the ab plane": 0.25, "across that direction": 0.29}, "hole_density_of_states_mass_mₑ": 0.27, "effective_density_of_valence_states_at_300_K_per_cm3": 3.4e+18, "valence_top_at": "zone-boundary point k = (0, 0, 0.5)", "distance_to_the_next_valence_band_eV": 0.82}, "structure": {"cell": {"a": 8.143, "b": 14.094, "c": 8.482, "beta": 108.65}, "sites": [["Tl", "2a", 0, 0, 0], ["Tl", "4g", 0, 0.3308, 0], ["Nd", "2d", 0, 0.5, 0.5], ["Ac", "4h", 0, 0.1662, 0.5], ["Te", "4i", 0.2557, 0, 0.7315], ["Te", "8j", 0.2368, 0.3391, 0.7283]], "relaxed_in": "r²SCAN+rVV10", "starting_structure": "a calculated one from the Alexandria database"}, "ground_state": {"method": "r²SCAN+rVV10", "program": "our DFT code", "energy_above_hull_meV_per_atom": 20, "magnetic_order_without_4f_moments": "none"}, "notes_on_the_results": {"notes": ["The remaining notes are on the crystal's structure and ground state.", "The ground state's band edges weren't searched for again with spin–orbit coupling, so its gap with that may be too wide."]}, "run_times": {"this_property": ["Our DFT code, r²SCAN+rVV10 single point with band energies, 6 runs (12 atoms, 3×3×3 k-mesh): from 41 s (bands at 39 k-points) to 2.0 min (bands at 320 k-points) on 16 vCPUs (Intel Xeon), summing to 8.1 min.", "BoltzTraP2, band interpolation and Boltzmann transport (12 atoms, 4 bands, 778 irreducible k-points): 25 s on 4 vCPUs (AMD EPYC).", "Together these used 2.2 vCPU-hours."]}}